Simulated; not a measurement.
{"formula": "AlV3O9", "space_group": "C2/c", "property": "relaxed structure and formation energy", "method": {"name": "r²SCAN", "program": "dft", "known_error": "On oxides and halides in our tests, it missed measured formation enthalpies by 0.07 eV per atom and volumes by 1% on average. Its competing phases and elements may have used one too. Put on one zero, their energies agreed within 0.13 meV per atom in nine of ten, but about one magnetic run in fifty ended in another state."}, "notes": ["A learned potential took the relaxation's first steps, and DFT finished it. No distortion of lower symmetry was looked for, except any that an order of spins or orbitals brings, so the crystal may be unstable against one.", "The hull is built from a list of measured and predicted phases of these elements, in the same method. Most of those were relaxed by a learned potential and then loosely by DFT, which in a few left the potential's cell as it was.", "In our tests the cohesive energies of 22 transition metals missed by 0.4 eV per atom on average, and a compound carries its elements' errors in proportion.", "A label such as V1 counts that element's sites, in the structure's order.", "The formation energy is relative to fcc Al, bcc V and O₂ molecules.", "Our list of phases has no other structure of this formula, so none was compared.", "In our tests on thirteen oxides of pentavalent V, the gap in r²SCAN was from 13% narrower than the measured one to 30% wider, and more often wider."], "values": {"formation_energy_eV_per_atom": -2.646, "energy_above_hull_meV_per_atom": 7, "cohesive_energy_eV_per_atom": 5.97, "band_gap_eV": 2.74, "gap_is_direct": false, "least_direct_gap_eV": 2.76, "density_g_per_cm3": 2.84, "volume_Å3_per_atom": 14.54, "magnetic_order": "none", "dimensions_of_bonding": 3, "is_polar": false, "nearest_neighbours_Å": {"V–O": 1.66, "Al–O": 1.88}, "neighbours": {"Al": "6 O (2 at 1.88, 2 at 1.90 and 2 at 1.92 Å) [AlO₆ octahedron]", "V1 and V2": "4 O at 1.66 to 1.76 Å [VO₄ tetrahedron, angles 104 to 113°]", "O1": "2 V at 1.75 Å (180° apart)", "O2": "2 V at 1.75 and 1.76 Å (152° apart)", "O3, O4 and O5": "1 V at 1.66 Å and 1 Al at 1.88 to 1.92 Å (V–O–Al 136 to 156°)"}, "shortest_distances_of_other_pairs_Å": {"Al–V": 3.3, "V–V": 3.41}, "lowest_mixture_of_other_formulas": [{"formula": "V2O5", "space_group": "P4/n", "share_of_atoms": 0.538, "formation_energy_eV_per_atom": -2.478, "structure_is_from": "our own calculations"}, {"formula": "AlVO4", "space_group": "P-1", "share_of_atoms": 0.462, "formation_energy_eV_per_atom": -2.858, "structure_is_from": "the Materials Project"}], "energy_above_that_mixture_meV_per_atom": 7}, "structure": {"cell": {"a": 13.834, "b": 6.854, "c": 9.838, "beta": 125.85}, "sites": [["Al", "4c", 0.25, 0.25, 0], ["V", "4e", 0, 0.4858, 0.25], ["V", "8f", 0.1248, 0.1031, 0.1823], ["O", "4a", 0, 0, 0], ["O", "8f", 0.0734, 0.3337, 0.1939], ["O", "8f", 0.1033, 0.3762, 0.9076], ["O", "8f", 0.1693, 0.0355, 0.8476], ["O", "8f", 0.2333, 0.1294, 0.1586]], "relaxed_in": "r²SCAN", "before_relaxation": {"source": "a calculated one from the Alexandria database", "space_group": "C2/c", "cell": {"a": 14.157, "b": 6.972, "c": 10.058, "beta": 125.94}, "sites": [["Al", "4c", 0.25, 0.25, 0], ["V", "4e", 0, 0.4845, 0.25], ["V", "8f", 0.1247, 0.1021, 0.1815], ["O", "4a", 0, 0, 0], ["O", "8f", 0.0715, 0.3314, 0.1921], ["O", "8f", 0.1052, 0.3775, 0.9059], ["O", "8f", 0.1709, 0.0383, 0.8468], ["O", "8f", 0.2307, 0.1304, 0.1535]]}}, "notes_on_the_results": {"notes": ["Through its 6 O, Al shares corners with 6 V. Through its 4 O, each V shares corners with 2 Al and 2 V (V–O–V 152 to 180°).", "The V₂O₅ in the mixture lies 12 meV per atom below a measured form, which is in space group Pmmn (COD 2020756).", "No moments survive from a start with parallel spins.", "The band gap is indirect, from Γ to the zone-boundary point k = (1, 0, 0). The least direct gap lies at the zone-boundary point k = (1, 0, 0). Here k is in the reciprocal axes of the conventional cell."]}, "run_times": {"relaxation_and_ground_state": ["The learned potential PET-OMat, first guess at the structure, which DFT may not use (26 atoms): 12 s on 4 vCPUs (Intel Xeon).", "r²SCAN single point, 2 runs (26 atoms): 31 s (30 k-points, spin-polarised) and 54 s (108 k-points) on 4 vCPUs.", "r²SCAN relaxation (26 atoms, 30 k-points, 6 steps): 23 s on 4 vCPUs (Intel Xeon 6975P-C).", "r²SCAN single point with band energies, 2 runs (26 atoms, 30 k-points): 10 s (bands at 10 k-points) and 21 s (bands at 62 k-points) on 4 vCPUs (AMD EPYC 9R45).", "Together these used 10 vCPU-minutes."]}}